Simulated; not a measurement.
{"formula": "Sc4BBi2", "space_group": "I4/mmm", "property": "orbital make-up of the electronic states", "method": {"name": "r²SCAN, with Löwdin's projections of the states", "program": "our DFT code", "known_error": "In our tests on 61 crystals, our DFT code and VASP agreed within 0.05 eV on a centre and 1 point on a share nine times in ten, but another choice of orbitals often changes a share by 10 to 60% of itself, and typically moves a centre by 0.1 eV, or by 0.3 for an early metal's d and 0.7 for a metal's p."}, "notes": ["Our DFT code projects the states on free atoms' orbitals, made orthogonal by Löwdin's method, and our own script averages over energy, so counts and shares are approximate.", "A shell's centre is the mean energy of the middle 80% of its filled states, over all its element's atoms, and its marks are the means around their 10% and 90% points. Its count includes its share of the bonds, so a formally empty shell has one too.", "Energies are from the Fermi level, and states are counted down to −17 eV. A shell may have gaps between its marks, so its centre is a mean and needn't be a level. Weight in a distant band can pull a mark far out, and the centre too.", "Densities of states are of both spins, and are converged to about 5%, except beside narrow peaks and in dips. Those at the Fermi level are averaged over about 0.1 eV, so beside a steep edge they take in its tail.", "The rest of the states lies in shells that aren't named, such as most elements' outer s, or in no orbital, as between the atoms. Most metals' empty p shells aren't projected on, so their neighbours' counts and shares take in part of that weight.", "The d shell of Sc is wide enough to take in part of the neighbours' states, so its weight in the filled states and at the Fermi level can be too high.", "These states are calculated without spin–orbit coupling, which would split Bi 6p."], "values": {"filled_shells": {"Sc 3d": {"electrons_per_atom": 1.8, "centre_eV": -2.26, "lower_mark_eV": -5.7, "upper_mark_eV": -0.4}, "B 2p": {"electrons_per_atom": 2.8, "centre_eV": -2.19, "lower_mark_eV": -4.2, "upper_mark_eV": -1.2}, "Bi 6s": {"electrons_per_atom": 1.7, "centre_eV": -11.62, "lower_mark_eV": -12.0, "upper_mark_eV": -10.7}, "Bi 6p": {"electrons_per_atom": 4.0, "centre_eV": -3.18, "lower_mark_eV": -4.5, "upper_mark_eV": -2.1}}, "states_at_the_fermi_level_per_eV_per_atom": 0.69, "mean_states_per_eV_per_atom_in_ranges_from_the_fermi_level": {"−1.5 to 0 eV": 0.28, "−0.3 to 0 eV": 0.43, "0 to 0.3 eV": 0.85, "0 to 1.5 eV": 1.11}, "shares_at_the_fermi_level_percent": {"Sc 3d": 92, "Bi 6p": 2, "B 2p": 1, "the rest": 5}, "states_at_the_fermi_level_per_eV_per_atom_of_its_element": {"Sc 3d": 1.1, "B 2p": 0.052, "Bi 6s": 0.006, "Bi 6p": 0.042}}, "structure": {"cell": {"a": 4.607, "c": 15.099}, "sites": [["Sc", "4c", 0, 0.5, 0], ["Sc", "4e", 0, 0, 0.154], ["B", "2a", 0, 0, 0], ["Bi", "4e", 0, 0, 0.3551]], "relaxed_in": "r²SCAN", "starting_structure": "a calculated one from the Alexandria database"}, "ground_state": {"method": "r²SCAN", "program": "our DFT code", "energy_above_hull_meV_per_atom": 7, "magnetic_order": "none"}, "notes_on_the_results": {"notes": ["Within 1.5 eV of the Fermi level the density of states, per eV and atom and averaged over about 0.1 eV, is highest (1.97) at +1.15 eV. It stays above half of that from +0.83 to +1.43 eV. Within 1.5 eV of the Fermi level it is lowest (0.092) at −0.45 eV."]}, "run_times": {"this_property": ["Our DFT code, r²SCAN single point with density of states (7 atoms, 8×8×8 k-mesh, 15×15×15 k-mesh for the density of states): 15 s on 16 vCPUs (AMD EPYC)."]}}